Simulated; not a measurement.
{"formula": "ErZnSn2", "space_group": "P4/nmm", "property": "orbital make-up of the electronic states", "method": {"name": "r²SCAN, with Löwdin's projections of the states", "program": "our DFT code", "known_error": "In our tests on 61 crystals, our DFT code and VASP agreed within 0.05 eV on a centre and 1 point on a share nine times in ten, but another choice of orbitals often changes a share by 10 to 60% of itself, and typically moves a centre by 0.1 eV, or by 0.3 for an early metal's d and 0.7 for a metal's p."}, "notes": ["Our DFT code projects the states on free atoms' orbitals, made orthogonal by Löwdin's method, and our own script averages over energy, so counts and shares are approximate.", "A shell's centre is the mean energy of the middle 80% of its filled states, over all its element's atoms, and its marks are the means around their 10% and 90% points. Its count includes its share of the bonds, so a formally empty shell has one too.", "In our tests against measurement (in arXiv:1505.05245 and arXiv:2007.11150), r²SCAN put the d states of Zn and Cd 1.6 to 3.2 eV too high.", "Energies are from the Fermi level, and states are counted down to −17 eV. A shell may have gaps between its marks, so its centre is a mean and needn't be a level. Weight in a distant band can pull a mark far out, and the centre too.", "Densities of states are of both spins, and are converged to about 5%, except beside narrow peaks and in dips. Those at the Fermi level are averaged over about 0.1 eV, so beside a steep edge they take in its tail.", "The rest of the states lies in shells that aren't named, such as most elements' outer s, or in no orbital, as between the atoms. Most metals' empty p shells aren't projected on, so their neighbours' counts and shares take in part of that weight.", "The d shell of Er is wide enough to take in part of the neighbours' states, so its weight in the filled states and at the Fermi level can be too high.", "These states are calculated without spin–orbit coupling, which would split Sn 5p.", "The remaining notes are on the crystal's structure and ground state.", "Er is calculated as trivalent, with its 4f electrons held in the core, so their moment and levels are left out. Its PAW file is pslibrary's, regenerated with an added f projector that was set by agreement with VASP.", "r²SCAN puts grey tin, the reference for Sn, about 0.1 eV per atom too far below white tin, the metal (against the real difference in Mehl et al., arXiv:2010.07168). So a metal's formation energy can be about 0.1 eV too high for each Sn atom, as our fit to measured intermetallics also finds, with a wide scatter. That changes its energy above the hull only where elemental Sn is a competing phase.", "The ground state's values with spin–orbit coupling are our DFT code's without it, plus the changes that VASP finds in r²SCAN, since our DFT code can't add it with our PAW files that hold 4f electrons in the core."], "structure": {"origin_choice": 2, "cell": {"a": 4.309, "c": 9.774}, "sites": [["Er", "2c", 0.25, 0.25, 0.2494], ["Zn", "2a", 0.75, 0.25, 0], ["Sn", "2b", 0.75, 0.25, 0.5], ["Sn", "2c", 0.25, 0.25, 0.819]], "relaxed_in": "r²SCAN", "starting_structure": "a calculated one from the Open Quantum Materials Database"}, "values": {"filled_shells": {"Er 5d": {"electrons_per_atom": 2.5, "centre_eV": -2.45, "lower_mark_eV": -7.3, "upper_mark_eV": -0.4}, "Zn 3d": {"electrons_per_atom": 10.0, "centre_eV": -7.79, "lower_mark_eV": -8.1, "upper_mark_eV": -7.5}, "Sn 5s": {"electrons_per_atom": 1.5, "centre_eV": -7.42, "lower_mark_eV": -9.7, "upper_mark_eV": -3.2}, "Sn 5p": {"electrons_per_atom": 2.9, "centre_eV": -2.84, "lower_mark_eV": -6.9, "upper_mark_eV": -0.7}}, "states_at_the_fermi_level_per_eV_per_atom": 0.38, "mean_states_per_eV_per_atom_in_ranges_from_the_fermi_level": {"−1.5 to 0 eV": 0.46, "−0.3 to 0 eV": 0.4, "0 to 0.3 eV": 0.34, "0 to 1.5 eV": 0.27}, "shares_at_the_fermi_level_percent": {"Sn 5p": 44, "Er 5d": 39, "Sn 5s": 5, "Zn 3d": 1, "the rest": 11}, "states_at_the_fermi_level_per_eV_per_atom_of_its_element": {"Er 5d": 0.6, "Zn 3d": 0.01, "Sn 5s": 0.042, "Sn 5p": 0.34}}, "ground_state": {"method": "r²SCAN", "program": "our DFT code", "energy_above_hull_meV_per_atom": 31, "magnetic_order_without_4f_moments": "none"}, "notes_on_the_results": {"notes": ["Within 1.5 eV of the Fermi level the density of states, per eV and atom and averaged over about 0.1 eV, is highest (0.53) at the lower end of that range. Within 1.5 eV of the Fermi level it is lowest (0.20) at +0.70 eV."]}, "run_times": {"this_property": ["Our DFT code, r²SCAN single point with density of states (8 atoms, 256 k-points, 1,575-point k-mesh for the density of states): 14 s on 16 vCPUs (AMD EPYC)."]}}